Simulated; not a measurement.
{"formula": "SrNi2Al3", "space_group": "Cmcm", "property": "plasma frequency and Fermi velocity", "method": {"name": "r²SCAN", "program": "The DFT code and BoltzTraP2 26.3.1", "known_error": "In our tests on 28 metals, its plasma frequencies missed the measured ones by 13% in the median and were mostly too high, most of all in the magnets Fe and FeSn, at 1.7 and 2.6 times the measured."}, "notes": ["BoltzTraP2 interpolated the bands from 1134 irreducible k-points. The sums over the Fermi surface are at 300 K, without spin–orbit coupling. The plasma frequency is Drude's, unscreened. All electrons are taken to have one mean free path λ, which isn't calculated. Correlations that make electrons heavier are left out."], "structure": {"cell": {"a": 10.435, "b": 7.737, "c": 5.135}, "sites": [["Sr", "4c", 0, 0.1517, 0.25], ["Ni", "8e", 0.3053, 0, 0], ["Al", "4c", 0, 0.5662, 0.25], ["Al", "8g", 0.2035, 0.7753, 0.25]], "relaxed_in": "r²SCAN", "starting_structure": "a calculated one from the Alexandria database"}, "values": {"plasma_frequency_eV": 3.37, "rms_fermi_velocity_1e5_m_per_s": 4.19, "resistivity_times_mean_free_path_1e-16_ohm_m2": 20.0, "lowest_plasma_frequency_eV": 3.27, "highest_plasma_frequency_eV": 3.52, "resistivity_times_mean_free_path_along_best_axis_1e-16_ohm_m2": 15.5, "resistivity_times_mean_free_path_along_worst_axis_1e-16_ohm_m2": 23.9}, "ground_state": {"method": "r²SCAN", "program": "dft", "energy_above_hull_meV_per_atom": 15, "magnetic_order": "none"}, "notes_on_the_results": {"notes": ["The plasma frequency is 3.52 eV along c, 3.32 along a and 3.27 along b, with a root mean square of 3.37. On their own k-mesh, these sums have 0.43 states per eV and atom at the Fermi level.", "The resistivity times λ is 15.5 × 10⁻¹⁶ Ω m² along c, 22.8 along b and 23.9 along a, with a harmonic mean of 20.0."]}, "run_times": {"this_property": ["r²SCAN single point with band energies, 7 runs (12 atoms, 200 k-points): from 9 s (bands at 75 k-points) to 32 s (bands at 1,134 k-points) on 16 vCPUs (AMD EPYC), summing to 1.9 min.", "BoltzTraP2, band interpolation and Boltzmann transport, 4 runs (12 atoms, 6 bands): from 4 s (75 irreducible k-points) to 11 s (1,134 irreducible k-points) on 4 vCPUs (AMD EPYC), summing to 24 s.", "Together these used 32 vCPU-minutes."]}}